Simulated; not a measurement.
{"formula": "Sc2CoGe2", "space_group": "C2/m", "property": "relaxed structure and formation energy", "method": {"name": "r²SCAN", "program": "dft", "known_error": "On magnetic metals in our tests, it missed measured formation enthalpies by 0.08 eV per atom and volumes by 2% on average. Its competing phases and elements may have used any of our builds. Put on one zero, their energies agreed within 0.13 meV per atom in nine of ten, but about one magnetic run in fifty ended in another state."}, "notes": ["A learned potential took the relaxation's first steps, and DFT finished it. No distortion of lower symmetry was looked for, except any that an order of spins or orbitals brings, so the crystal may be unstable against one.", "The hull is built from a list of measured and predicted phases of these elements, in the same method. Most of those were relaxed by a learned potential and then loosely by DFT, which in a few left the potential's cell as it was.", "In our tests the cohesive energies of 22 transition metals missed by 0.4 eV per atom on average, and a compound carries its elements' errors in proportion.", "The states at the Fermi level are averaged over about 0.1 eV.", "A label such as Sc1 counts that element's sites, in the structure's order.", "The formation energy is relative to hcp Sc (ferromagnetic in r²SCAN, unlike the real metal; the moments lower that metal by about 40 meV per Sc atom), ferromagnetic fcc Co (lower in r²SCAN than its usual form) and diamond Ge.", "Our list of phases has no other structure of this formula, so none was compared.", "The relaxed crystal is itself among the listed phases, one from the Materials Project.", "r²SCAN puts the magnetic metals Cr, Fe and Co too low in energy beside many of their compounds, so one that has been made can seem unstable, most of all where that element is among its competing phases. In our tests, the formation energies of CoSb, Co₂P, Zr₂Co, HfCo₂, FeGe, FeSi and Cr₃Si lay about 0.1 to 0.2 eV per atom above measured ones, but those of Pt's alloys with Cr or Fe (CrPt₃, FePt, FePt₃ and Fe₃Pt) lay about as far below.", "r²SCAN can give a metal moments that are too large, or that the real one lacks, and can choose the wrong order."], "values": {"formation_energy_eV_per_atom": -0.758, "energy_above_hull_meV_per_atom": 12, "cohesive_energy_eV_per_atom": 4.87, "band_gap_eV": 0.0, "states_at_fermi_level_per_eV_per_atom": 0.57, "unenhanced_sommerfeld_coefficient_mJ_per_K2_per_mol_of_atoms": 1.34, "density_g_per_cm3": 5.75, "volume_Å3_per_atom": 16.99, "magnetic_order": "antiferromagnetic", "kind_of_order_is_decided_in_this_method": true, "net_moment_μB_per_formula_unit": 0.0, "dimensions_of_bonding": 3, "is_polar": false, "nearest_neighbours_Å": {"Co–Ge": 2.31, "Sc–Ge": 2.73}, "neighbours": {"Sc1": "7 Ge at 2.76 to 3.11 Å, 4 Co (1 at 2.84, 2 at 2.86 and 1 at 2.98 Å) and 5 Sc at 3.27 to 3.70 Å", "Sc2": "6 Ge at 2.73 to 2.91 Å, 2 Co at 3.11 Å and 7 Sc at 3.19 to 3.70 Å", "Co": "4 Ge (2 at 2.31, 1 at 2.42 and 1 at 2.44 Å), 6 Sc at 2.84 to 3.11 Å and 2 Co at 3.08 Å", "Ge1": "3 Co (2 at 2.31 and 1 at 2.42 Å), 1 Ge at 2.60 Å and 6 Sc at 2.73 to 3.11 Å", "Ge2": "1 Co at 2.44 Å, 1 Ge at 2.61 Å and 7 Sc at 2.76 to 2.91 Å"}, "lowest_mixture_of_other_formulas": [{"formula": "ScCoGe", "space_group": "Pnma", "share_of_atoms": 0.6, "formation_energy_eV_per_atom": -0.686, "structure_is_from": "the Materials Project"}, {"formula": "ScGe", "space_group": "Cmcm", "share_of_atoms": 0.4, "formation_energy_eV_per_atom": -0.895, "structure_is_from": "the Materials Project"}], "energy_above_that_mixture_meV_per_atom": 12}, "structure": {"cell": {"a": 9.941, "b": 4.045, "c": 9.596, "beta": 118.3}, "sites": [["Sc", "4i", 0.0066, 0, 0.333], ["Sc", "4i", 0.1815, 0, 0.1046], ["Co", "4i", 0.2756, 0, 0.6312], ["Ge", "4i", 0.3514, 0, 0.4261], ["Ge", "4i", 0.4808, 0, 0.1257]], "relaxed_in": "r²SCAN", "before_relaxation": {"source": "a calculated one from the Materials Project", "space_group": "C2/m", "cell": {"a": 10.009, "b": 4.002, "c": 9.603, "beta": 118.43}, "sites": [["Sc", "4i", 0.0055, 0, 0.3329], ["Sc", "4i", 0.1805, 0, 0.1065], ["Co", "4i", 0.2783, 0, 0.629], ["Ge", "4i", 0.3518, 0, 0.4255], ["Ge", "4i", 0.4799, 0, 0.1261]]}}, "run_times": {"relaxation_and_ground_state": ["r²SCAN single point (10 atoms, 64 k-points, spin-polarised): 15 s on 4 vCPUs (Intel Xeon 6975P-C).", "r²SCAN single point (40 atoms, 72 k-points, spin-polarised, light settings): 5 s on one H100 GPU.", "r²SCAN single point, 3 runs (10 atoms, spin-polarised): from 14 s (288 k-points, light settings) to 27 s (750 k-points) on 16 vCPUs (AMD EPYC), summing to 62 s.", "r²SCAN relaxation, 2 runs (spin-polarised): 20 s (10 atoms, 240 k-points, 6 steps) and 83 s (20 atoms, 375 k-points, 5 steps) on 16 vCPUs (Intel Xeon).", "r²SCAN single point (10 atoms, 288 k-points, light settings): 20 s on 4 vCPUs (AMD EPYC).", "r²SCAN single point, 16 runs (spin-polarised): from 13 s (10 atoms, 288 k-points, light settings) to 60 s (20 atoms, 375 k-points) on 16 vCPUs (AMD EPYC), summing to 8.2 min.", "r²SCAN single point with band energies (20 atoms, 375 k-points, bands at 180 k-points, spin-polarised): 3.5 min on 16 vCPUs (AMD EPYC).", "Together these used 3.9 vCPU-hours and 5 s of an H100."]}}